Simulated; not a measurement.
{"formula": "Ni2Rh4GaAl", "space_group": "P4/mmm", "property": "electric field gradients and quadrupole couplings", "method": {"name": "r²SCAN", "program": "our DFT code", "known_error": "In our tests on 74 crystals, none a known magnet or with a U, 83 quadrupole couplings lay typically 10% from the measured ones, but small ones can be far off, and in four salts with nearly degenerate d orbitals Fe's Mössbauer splittings were mostly 1.6 to 3 times too large."}, "notes": ["The gradients are for atoms at rest. Vzz is the tensor's principal value of largest size. A coupling is the size of eQVzz/h, for the isotope's tabulated quadrupole moment Q (Stone, IAEA, INDC(NDS)-0833, 2021). A site's number counts its element's sites in the structure's order.", "The gradients are those of the magnetic state, whose order, uneven filling of the orbitals or slight distortion can give a site a gradient or an asymmetry that the structure's symmetry forbids. Where it makes a site's atoms differ, the largest is given. An NQR line leaves out the hyperfine field of that order, which would split it.", "The remaining notes are on the crystal's structure and ground state.", "r²SCAN can give a metal moments that are too large, or that the real one lacks, and can choose the wrong order."], "caution": "Some of these results are doubtful; see the notes after them.", "values": {"sites": {"Ni1": {"Vzz_1e21_V_per_m2": 1.08, "asymmetry": 0.0, "isotope": "61Ni", "quadrupole_coupling_size_MHz": 4.21, "highest_NQR_line_MHz": 2.11}, "Ni2": {"Vzz_1e21_V_per_m2": -1.14, "asymmetry": 0.0, "isotope": "61Ni", "quadrupole_coupling_size_MHz": 4.45, "highest_NQR_line_MHz": 2.22}, "Rh": {"Vzz_1e21_V_per_m2": -0.46, "asymmetry": 0.88}, "Ga": {"Vzz_1e21_V_per_m2": 0.15, "asymmetry": 0.0, "isotope": "69Ga", "quadrupole_coupling_size_MHz": 0.63, "highest_NQR_line_MHz": 0.315}, "Al": {"Vzz_1e21_V_per_m2": -0.05, "asymmetry": 0.0, "Vzz_axis": "along c", "isotope": "27Al", "quadrupole_coupling_size_MHz": 0.162, "highest_NQR_line_MHz": 0.049}}}, "structure": {"cell": {"a": 4.18, "c": 5.917}, "sites": [["Ni", "1a", 0, 0, 0], ["Ni", "1d", 0.5, 0.5, 0.5], ["Rh", "4i", 0, 0.5, 0.2489], ["Ga", "1b", 0, 0, 0.5], ["Al", "1c", 0.5, 0.5, 0]], "relaxed_in": "r²SCAN", "starting_structure": "a calculated one from the Open Quantum Materials Database"}, "ground_state": {"method": "r²SCAN", "program": "our DFT code", "energy_above_hull_meV_per_atom": 10, "magnetic_order": "ferromagnetic"}, "notes_on_the_results": {"notes": ["By Löwdin's projections, Al's p orbital along the axis of Vzz holds 0.79 electrons, and the two across it 0.78 each on average. These counts move charge from anions to cations, so they compare only between sites with like neighbours, and to about 0.03 electron. In our tests an imbalance of under 0.2 electron followed the gradient poorly.", "The gradient at Ni1 and Ni2 is less sure than the known error says. In our repeats of gradients over 0.3 × 10²¹ V/m² that passed our other checks, our DFT code's and VASP's sizes differed by over a quarter at 17 of 48 sites of Ni and 12 of 44 of Ir, against 4% of all others.", "At Ni1, Ni2, Rh and Ga, a coarser mesh of k-points may change the gradient by up to a quarter, or by 0.04 × 10²¹ V/m² where it is small.", "Where the asymmetry is near 1, Vzz's sign and axis say little."]}, "run_times": {"this_property": ["Our DFT code, r²SCAN single point with electric field gradients, 2 runs (8 atoms, spin-polarised): 40 s (1,792 k-points) and 71 s (3,872 k-points) on 16 vCPUs (AMD EPYC).", "Our DFT code, r²SCAN single point (8 atoms, 864 k-points, spin-polarised): 64 s on 4 vCPUs (AMD EPYC).", "Together these used 34 vCPU-minutes."]}}